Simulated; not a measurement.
{"reaction": "Zr(OtBu)4 + HF → ZrF(OtBu)3 + tBuOH", "what": "Exchange of OtBu in tetrakis(tert-butoxo)zirconium with HF, in the gas", "ligands": {"OtBu": "tert-butoxo"}, "about": "Each species is calculated as one uncharged molecule in vacuum, in its lowest form found, whatever its form in a real solid, liquid or vapour. Molecules are chosen to fill series, and some have never been made.", "series": ["Exchange of OtBu in M(OtBu)4 with HF, in the gas", "Exchange of X in ZrX4 with HF, in the gas", "Exchange of OtBu in Zr(OtBu)4 with a co-reactant, in the gas"], "method": {"program": "The DFT code, in Gaussian basis sets, with all electrons and scalar relativity (X2C).", "structures": "Shapes, conformers and spins were searched with the learned potential OrbMol-v2. The lowest few of each spin were then relaxed in PBE0-D3(BJ), which also gave the harmonic vibrations. That used x2c-TZVPPall on C and H, and the energies' basis on other atoms.", "energies": "Single points on those structures, each with a search for lower electronic states, in x2c-TZVPPall (quadruple zeta from K on) with added diffuse functions, and with no counterpoise correction. Open shells are unrestricted, and so is a singlet where that lowers it. Each species has the spin that is lowest in ωB97M-V, which is the main method. ωB97M(2) is a double hybrid.", "thermal_terms": "An ideal gas at 1 bar, of rigid rotors with PBE0-D3(BJ)'s unscaled harmonic vibrations. The entropy of modes under about 100 cm⁻¹ is damped by Grimme's formula. Only one conformer counts, so entropies and free energies of floppy molecules are rough. All the methods share these terms, and the spin–orbit shift.", "charges_and_bond_orders": "Intrinsic charges and spin populations come from the DFT code's own form of intrinsic atomic orbitals, and bond orders are Wiberg–Mayer indices in similar orbitals.", "spin_orbit_coupling": "Its shift is that of self-consistent two-component PBE0, in a triple-zeta basis with spin–orbit core potentials on heavy atoms. A light degenerate radical has its first-order lowering instead, and a free F, Cl or Br atom has its hydride's shift plus that lowering (an atom's from the DFT code's built-in PBE atom)."}, "check_against_measurements": "This reaction counts as unchecked, as the check had too few cases like it. On 30 measured exchange enthalpies (nearly all the mean, per ligand, of replacing all of a centre's halides, methyls or hydrides with HF or water), ωB97M-V is off by a mean of 5 kJ/mol (11%), and passes the marks that were set beforehand.", "check_of_the_search": "Of 139 random reactions that were searched again, with 2.5 times the effort and other random starts, 0 of 263 species and 2 of 32 saddles came out over 4 kJ/mol lower. The largest fall in a barrier was 41 kJ/mol (13%). The reaction enthalpies moved by a mean of 0.1 kJ/mol (0.04%). That leaves out 1 whose repeat hadn't ended.", "products_less_reactants": {"enthalpy_at_298_K_kJ_per_mol": {"ωB97M-V": -44.3, "PBE0-D3(BJ)": -42.8, "r²SCAN-D4": -48.3, "ωB97M(2)": -40.4}, "agreement": "The 4 values agree on its sign. They span 8 kJ/mol, or 18% of ωB97M-V's.", "its_parts_kJ_per_mol": {"ωB97M-V electronic energy": -47.6, "spin–orbit shift": 0.0, "PBE0-D3(BJ) zero-point energy": 9.3, "heating to 298 K": -6.0}, "PBE0-D3(BJ)_entropy_at_298_K_J_per_mol_K": 15, "ωB97M-V_Gibbs_energy_at_1_bar_kJ_per_mol": {"298 K": -49, "500 K": -55, "700 K": -61}, "D3(BJ)_dispersion's_part_of_PBE0's_value_kJ_per_mol": 8.9}, "barrier": {"path": "One step, in the reactant's spin, in which one molecule of the co-reactant binds to the centre, and passes a hydrogen to the leaving ligand's donor atom. No other mechanism was searched, and one may be faster. Any complex of the two reactants isn't calculated here. Where a Lewis acid meets a base such as NH3 or H2O, the barrier from their complex can be higher by 100 kJ/mol or more.", "search": "It's the lowest found in 48 tries with the learned potential OrbMol-v2, refined in PBE0-D3(BJ). Only the potential's own saddle, which lies close by, was followed downhill to both sides. ", "check_against_measurements": "This kind of step is unchecked, as the check had no such case. A check on 9 measured activation energies (of β-hydride elimination from alkyls of B, Al and Ga, and of the decay of SiH4, Si2H6 and GeH4) missed its marks, as only 5 gave a saddle in PBE0. With ωB97M-V added for such saddles, 9 of the same cases give one, and ωB97M-V is off by a mean of 10 kJ/mol (6.3%), and most on Si2H6, whose saddle lies under its products. Its changes between like molecules are 83% off, and too few are clear for a verdict.", "notes": ["The saddle lies below the separate reactants, which first bind to each other.", "In enthalpy the saddle lies below the separate products, so parting those takes more than this barrier."], "from_the_separate_reactants_to_the_saddle_without_tunnelling": {"enthalpy_at_298_K_kJ_per_mol": {"ωB97M-V": -49.0, "PBE0-D3(BJ)": -47.7, "r²SCAN-D4": -57.6, "ωB97M(2)": -44.1}, "agreement": "The 4 values agree on its sign. They span 14 kJ/mol, or 28% of ωB97M-V's.", "its_parts_kJ_per_mol": {"ωB97M-V electronic energy": -47.1, "spin–orbit shift": 0.0, "PBE0-D3(BJ) zero-point energy": 4.8, "heating to 298 K": -6.7}, "PBE0-D3(BJ)_entropy_at_298_K_J_per_mol_K": -176, "ωB97M-V_Gibbs_energy_at_1_bar_kJ_per_mol": {"298 K": 3, "500 K": 40, "700 K": 77}, "D3(BJ)_dispersion's_part_of_PBE0's_value_kJ_per_mol": -16.1}, "saddle_in_PBE0-D3(BJ)": {"imaginary_wavenumber_cm⁻¹": 130, "breaking": [{"bond": "F–H", "length_Å": 1.059, "order": 0.45}, {"bond": "Zr–O", "length_Å": 2.091, "order": 0.56}], "forming": [{"bond": "O–H", "length_Å": 1.305, "order": 0.33}, {"bond": "Zr–F", "length_Å": 2.402, "order": 0.19}], "moving_hydrogen's_intrinsic_charge_e": 0.42, "centre's_intrinsic_charge_e": 1.61, "atoms_Å": "Zr 0.000 0.000 0.000; C -2.425 1.499 2.726; C -2.163 0.020 2.496; C -3.206 -0.569 1.556; C -2.138 -0.737 3.813; O -0.880 -0.107 1.894; H -3.405 1.656 3.181; H -2.392 2.035 1.777; H -1.665 1.919 3.387; H -4.206 -0.501 1.988; H -2.988 -1.620 1.357; H -3.209 -0.027 0.606; H -1.930 -1.796 3.642; H -3.098 -0.656 4.326; H -1.362 -0.334 4.467; C -0.784 2.503 -2.821; C -1.413 2.592 -1.437; C -0.907 3.827 -0.703; C -2.932 2.609 -1.539; O -1.034 1.455 -0.705; H -1.047 3.370 -3.430; H 0.303 2.457 -2.735; H -1.129 1.604 -3.335; H -1.336 3.873 0.300; H -1.177 4.740 -1.237; H 0.180 3.786 -0.610; H -3.285 1.703 -2.034; H -3.378 2.653 -0.544; H -3.277 3.474 -2.109; C 0.166 -2.060 -3.375; C -0.831 -2.258 -2.242; C -0.837 -3.707 -1.778; C -2.226 -1.825 -2.673; O -0.434 -1.456 -1.159; H 1.168 -2.339 -3.045; H -0.097 -2.669 -4.242; H 0.184 -1.012 -3.682; H 0.159 -3.995 -1.436; H -1.533 -3.833 -0.948; H -1.136 -4.376 -2.588; H -2.579 -2.420 -3.517; H -2.929 -1.945 -1.846; H -2.220 -0.774 -2.967; C 3.803 0.780 1.039; C 3.203 0.680 -0.355; C 3.695 -0.576 -1.062; C 3.529 1.921 -1.175; O 1.805 0.598 -0.229; H 4.893 0.838 0.993; H 3.431 1.673 1.545; H 3.523 -0.094 1.630; H 3.233 -0.657 -2.048; H 4.779 -0.556 -1.188; H 3.428 -1.460 -0.481; H 3.074 1.848 -2.165; H 4.608 2.037 -1.297; H 3.138 2.811 -0.680; F 0.859 -1.525 1.646; H 0.020 -1.036 2.068"}}, "rates": {"method": "Transition-state theory for this one path, with no tunnelling or recrossing, for a free precursor molecule in 100 Pa of the co-reactant. It's capped where the step or its reverse would outrun the collisions of hard spheres 5 Å across. Where the two bind by over about 90 kJ/mol, most of the precursor can be held as their complex, and reacts more slowly than this. It's the forward rate alone, in the high-pressure limit, so a small molecule at a reactor's pressure can be far slower, and a surface far faster. The rates aren't checked against measurements, and an error of 10 kJ/mol changes one 8-fold at 300 °C. The methods share their entropies, whose error can be tenfold too, and isn't in the spread.", "200 °C": {"log10_of_the_rate_per_s": {"ωB97M-V": 6.1, "PBE0-D3(BJ)": 6.0, "r²SCAN-D4": 6.9, "ωB97M(2)": 5.6}, "spread_across_methods_in_powers_of_ten": 1.4, "at the cap that the reactants' meeting sets": ["r²SCAN-D4"], "in_ωB97M-V": {"set_by": "the saddle", "ΔH_kJ_per_mol": -51, "log10_of_the_prefactor_of_exp(−ΔH/RT)_per_s": 0.5}}, "300 °C": {"log10_of_the_rate_per_s": {"ωB97M-V": 5.2, "PBE0-D3(BJ)": 5.1, "r²SCAN-D4": 6.0, "ωB97M(2)": 4.8}, "spread_across_methods_in_powers_of_ten": 1.2, "in_ωB97M-V": {"set_by": "the saddle", "ΔH_kJ_per_mol": -51, "log10_of_the_prefactor_of_exp(−ΔH/RT)_per_s": 0.6}}, "400 °C": {"log10_of_the_rate_per_s": {"ωB97M-V": 4.6, "PBE0-D3(BJ)": 4.5, "r²SCAN-D4": 5.2, "ωB97M(2)": 4.2}, "spread_across_methods_in_powers_of_ten": 1.0, "in_ωB97M-V": {"set_by": "the saddle", "ΔH_kJ_per_mol": -51, "log10_of_the_prefactor_of_exp(−ΔH/RT)_per_s": 0.6}}}, "species": [{"species": "Zr(OtBu)4", "name": "tetrakis(tert-butoxo)zirconium", "formula": "C16H36O4Zr", "spin": "singlet", "starts_relaxed": {"by the learned potential": 48, "by DFT, until clearly higher": 2}, "in_PBE0-D3(BJ)": {"bonds_to_the_centre": [{"ligand": "OtBu", "count": 4, "distances_Å": {"Zr–O": 1.925}, "bond_order": 0.95, "relaxed_force_constant_N_per_m": 375, "ligand's_intrinsic_charge_e": -0.39}], "angles_degrees": {"O–Zr–O": [109, 110]}, "centre's_charge_e": {"intrinsic": 1.57, "Bader": 2.64}, "dipole_moment_D": 0.11, "highest_filled_level_eV": -7.36, "orbital_gap_eV": 7.01, "zero_point_energy_kJ_per_mol": 1315.2, "entropy_at_298_K_J_per_mol_K": 830, "strongest_harmonic_infrared_bands_[cm⁻¹,km/mol]": [[541, 213], [1068, 1450], [1227, 1169], [3046, 225], [3132, 631]], "atoms_Å": "Zr 0.000 0.000 0.000; C -2.573 0.757 3.046; C -1.778 -0.510 2.765; C -2.715 -1.685 2.515; C -0.833 -0.816 3.919; O -1.012 -0.303 1.610; H -3.195 0.643 3.937; H -3.220 0.990 2.199; H -1.896 1.599 3.202; H -3.331 -1.891 3.392; H -2.139 -2.580 2.276; H -3.374 -1.466 1.672; H -0.249 -1.712 3.699; H -1.384 -0.980 4.847; H -0.141 0.015 4.068; C -1.108 2.570 -2.963; C -1.022 2.807 -1.461; C 0.007 3.885 -1.148; C -2.385 3.189 -0.900; O -0.612 1.615 -0.849; H -1.434 3.471 -3.486; H -0.132 2.276 -3.353; H -1.817 1.768 -3.176; H 0.080 4.032 -0.069; H -0.265 4.836 -1.610; H 0.989 3.586 -1.519; H -3.111 2.401 -1.110; H -2.322 3.317 0.182; H -2.745 4.120 -1.341; C -1.286 -3.599 -1.440; C -0.394 -2.553 -2.095; C -1.039 -2.022 -3.368; C 0.982 -3.133 -2.393; O -0.239 -1.484 -1.202; H -2.259 -3.165 -1.199; H -1.441 -4.454 -2.101; H -0.831 -3.954 -0.514; H -2.013 -1.584 -3.142; H -0.410 -1.248 -3.813; H -1.179 -2.819 -4.101; H 0.913 -3.973 -3.088; H 1.624 -2.369 -2.834; H 1.449 -3.483 -1.471; C 3.471 0.103 2.177; C 3.229 0.372 0.698; C 4.028 -0.600 -0.161; C 3.589 1.811 0.351; O 1.867 0.181 0.431; H 4.522 0.240 2.436; H 2.872 0.783 2.785; H 3.183 -0.921 2.424; H 3.828 -0.418 -1.218; H 5.100 -0.491 0.014; H 3.741 -1.627 0.070; H 3.387 2.004 -0.705; H 4.645 2.011 0.544; H 2.990 2.502 0.946"}}, {"species": "HF", "name": "hydrogen fluoride", "formula": "HF", "smiles": "F", "spin": "singlet"}, {"species": "ZrF(OtBu)3", "name": "tris(tert-butoxo)fluorozirconium", "formula": "C12H27FO3Zr", "spin": "singlet", "starts_relaxed": {"by the learned potential": 48, "by DFT, until clearly higher": 2}, "in_PBE0-D3(BJ)": {"bonds_to_the_centre": [{"ligand": "F", "count": 1, "distances_Å": {"Zr–F": 1.932}, "bond_order": 0.75, "relaxed_force_constant_N_per_m": 341, "ligand's_intrinsic_charge_e": -0.55}, {"ligand": "OtBu", "count": 3, "distances_Å": {"Zr–O": 1.915}, "bond_order": 0.99, "relaxed_force_constant_N_per_m": 364, "ligand's_intrinsic_charge_e": -0.37}], "angles_degrees": {"F–Zr–O": [110], "O–Zr–O": [108, 109]}, "centre's_charge_e": {"intrinsic": 1.67, "Bader": 2.66}, "dipole_moment_D": 3.38, "highest_filled_level_eV": -7.67, "orbital_gap_eV": 7.28, "zero_point_energy_kJ_per_mol": 993.1, "entropy_at_298_K_J_per_mol_K": 695, "strongest_harmonic_infrared_bands_[cm⁻¹,km/mol]": [[622, 194], [1058, 942], [1220, 577], [1264, 204], [3136, 294]], "atoms_Å": "Zr 0.000 0.000 0.000; F 1.925 0.062 0.154; C -0.967 0.234 -3.980; C -1.208 -0.854 -2.944; C -2.688 -0.950 -2.601; C -0.685 -2.195 -3.437; O -0.502 -0.512 -1.776; H -1.319 1.196 -3.604; H 0.099 0.318 -4.196; H -1.494 0.012 -4.910; H -3.050 0.007 -2.219; H -3.279 -1.215 -3.480; H -2.850 -1.711 -1.835; H -1.200 -2.504 -4.349; H 0.384 -2.128 -3.648; H -0.837 -2.962 -2.676; C -2.026 3.306 -0.861; C -1.561 2.864 0.519; C -0.728 3.954 1.179; C -2.751 2.495 1.393; O -0.750 1.725 0.369; H -1.166 3.534 -1.493; H -2.655 4.196 -0.797; H -2.602 2.510 -1.338; H -0.375 3.619 2.155; H -1.314 4.864 1.315; H 0.141 4.189 0.562; H -3.330 1.696 0.925; H -3.407 3.354 1.545; H -2.407 2.144 2.368; C -2.939 -1.654 2.002; C -1.528 -2.218 1.904; C -0.939 -2.432 3.290; C -1.524 -3.517 1.111; O -0.722 -1.285 1.225; H -2.929 -0.703 2.537; H -3.347 -1.482 1.003; H -3.600 -2.342 2.530; H -0.923 -1.491 3.842; H -1.527 -3.156 3.856; H 0.085 -2.802 3.211; H -2.138 -4.276 1.600; H -0.507 -3.900 1.020; H -1.919 -3.348 0.108"}}, {"species": "tBuOH", "name": "tert-butanol", "formula": "C4H10O", "smiles": "CC(C)(C)O", "spin": "singlet"}], "run_times": ["search over shapes, conformers and spins, with the learned potential OrbMol-v2, 4 runs (2 to 57 atoms): 10 to 752 s each on 4 vCPUs (AMD EPYC).", "PBE0-D3(BJ) relaxations and vibrations, in the DFT code (57 atoms): 741 s on 32 vCPUs (AMD EPYC).", "single points in four functionals, with PBE0's charges and bond orders, in the DFT code, 2 runs (57 to 59 atoms): 387 to 532 s each on 32 vCPUs (AMD EPYC).", "PBE0-D3(BJ) relaxations and vibrations, in the DFT code, 2 runs (2 to 15 atoms): 4 to 30 s each on 4 vCPUs (AMD EPYC).", "single points in four functionals, with PBE0's charges and bond orders, in the DFT code, 2 runs (2 to 15 atoms): 9 to 38 s each on 4 vCPUs (AMD EPYC).", "PBE0-D3(BJ) relaxations and vibrations, in the DFT code (44 atoms): 893 s on 16 vCPUs (AMD EPYC).", "single points in four functionals, with PBE0's charges and bond orders, in the DFT code (44 atoms): 352 s on 16 vCPUs (AMD EPYC).", "PBE0 single points without and with spin–orbit coupling, in the DFT code, 3 runs (44 to 59 atoms): 48 to 76 s each on 16 vCPUs (AMD EPYC).", "PBE0 single points without and with spin–orbit coupling, in the DFT code, 2 runs (2 to 15 atoms): 3 to 5 s each on 4 vCPUs (AMD EPYC).", "search for the saddle point, with the learned potential OrbMol-v2 (59 atoms): 3,075 s on 4 vCPUs (AMD EPYC).", "PBE0-D3(BJ) saddle search and vibrations, in the DFT code (59 atoms): 687 s on 32 vCPUs (AMD EPYC)."]}